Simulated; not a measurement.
{"formula": "GaS", "space_group": "P6_3/mmc", "property": "point defect", "of": {"defect": "N on S's site"}, "method": {"name": "HSE06 supercell at one k-point, with the atoms held where r²SCAN+rVV10 left them after a search in PBEsol, and corrected for its size", "program": "VASP 6.6.1, with our DFT code for the band gap and the permittivities, and pydefect 0.10.1 for the correction", "known_error": "Only two deep acceptors' levels were checked, which were 0.06 and 0.13 eV deeper than measured."}, "notes": ["Charges from +1 to −1 were calculated, in a supercell of 56 atoms whose images lie 9.5 Å apart. There, at one mean-value k-point, away from Γ, VASP relaxed six defect structures with PBEsol, and then, with r²SCAN+rVV10, the best at each charge that the defect held. A relaxation stops, often at its first step in the second functional, once it is predicted to gain under 4 meV more in the first or 8 meV in the second, and that gain is counted. One that runs out of steps may have up to 50 meV left. The size correction (after Kumagai and Oba) uses a static permittivity of 5.4 to 9.5 by axis.", "Only the nearest neighbours are listed, so longer bonds may be left out.", "The remaining notes are on the crystal's structure and ground state.", "The gap in r²SCAN+rVV10 is typically 20 to 30% too narrow, by our tests."], "values": {"host_band_gap_eV": 2.4, "stable_charges": [0, -1], "transition_levels": [{"charges": "0/-1", "above_valence_band_eV": 0.58, "below_conduction_band_eV": 1.82}]}, "structure": {"cell": {"a": 3.581, "c": 15.507}, "sites": [["Ga", "4e", 0, 0, 0.1714], ["S", "4f", "1/3", "2/3", 0.1024]], "relaxed_in": "r²SCAN+rVV10", "starting_structure": "a calculated one from the Materials Project"}, "ground_state": {"method": "r²SCAN+rVV10", "program": "our DFT code", "energy_above_hull_meV_per_atom": 0, "magnetic_order": "none"}, "notes_on_the_results": {"notes": ["VASP then ran HSE06 on three of the defect's structures and on the perfect cell, with the atoms held. Those are the states that were stable in r²SCAN or might become so, and the hybrid hasn't tested any other charge. The valence-band top is the perfect cell's highest level, moved by r²SCAN's step from its k-point to the true top, and the gap of 2.4 eV is HSE06's by our DFT code.", "As the Fermi level rises through the gap, the defect's charge goes from 0 to −1. (0/−1) lies 0.58 eV above the valence-band top and 1.82 eV below the conduction-band bottom. No positive state was found to be stable in the gap (though the crossing (+1/0) lies only 0.49 eV inside the valence band).", "Counting from the valence-band top, the study from r²SCAN+rVV10's energies, in the same gap, has (0/−1) at 0.58 eV.", "At a charge of −1, it has 3 Ga at 1.92 Å, where S had 3 Ga at 2.33 Å, and lies 0.4 Å off the site. At a charge of 0, with one unpaired electron and 58% of the atoms' spin on one N, it has 3 Ga at 1.93 Å, where S had 3 Ga at 2.33 Å, and lies 0.5 Å off the site."]}, "run_times": {"this_property": ["Our DFT code, r²SCAN single point, 2 runs (8 atoms): 4 s (98 k-points) and 6 s (363 k-points) on 4 vCPUs (Intel Xeon 6975P-C).", "Our DFT code, r²SCAN single point with band energies, 5 runs (8 atoms): from 4 s (98 k-points, bands at 17 k-points) to 8 s (98 k-points, bands at 15 k-points) on 4 vCPUs, summing to 27 s.", "Our DFT code, HSE06 single point with band energies, 2 runs (8 atoms, 98 k-points): 15 s (bands at 1 k-point) and 34 s (bands at 2 k-points) on 16 vCPUs.", "Our DFT code, r²SCAN DFPT Γ-point phonons, permittivity and Born charges with their ground state (8 atoms, 128 k-points, 128-point k-mesh for the density and further k-points of its own for the field's response): 15 s on 16 vCPUs (AMD EPYC).", "pydefect, finite-size charge corrections, 8 runs: 2 s each on 4 vCPUs, summing to 16 s.", "Its runs, timed or not, include those on the perfect crystal, and the semilocal search for the defect's structures."]}}